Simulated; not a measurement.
{"formula": "MgPt15Zn4", "space_group": "P4/mmm", "property": "optical response and colour of a metal", "method": {"name": "r²SCAN", "program": "dft", "known_error": "In our tests on 21 metals, its reflectance near 633 nm missed the measured one by 4 percentage points in the median, but by 19 to 28 in copper, TiN and AuAl₂, and in an earlier test by 38 in VN."}, "notes": ["The spectrum is that of independent particles, without local fields or spin–orbit coupling. The free electrons' damping isn't calculated, but taken as 0.1 eV. The transitions between bands are smeared by 0.1 eV, and their lifetimes, which would smooth peaks and dips, are left out.", "A reflectance is a flat surface's at normal incidence, and the colour is that of its mirror reflection in daylight. They and ε are means over polarisations. The film is free-standing and has that mean ε, and the sunlight is AM1.5G. The sphere is far smaller than the wavelength, and a value for a range is a mean over photon energy. The dip is the lowest clear local minimum from 390 to 750 nm, and its place is only rough.", "The lowest plasmon is taken as the first energy at which ε₁ rises through zero with an ε₂ under 2, or under 5 if that zero is sharp."], "values": {"unscreened_plasma_energy_of_free_electrons_eV": 5.85, "least_unscreened_plasma_energy_over_polarisations_eV": 5.45, "polarisation_of_plasmon_and_onset": "none, as they are those of the mean ε", "lowest_plasmon_eV": null, "interband_onset_eV": null, "reflectance_percent": {"450 nm": 63, "550 nm": 68, "633 nm": 62, "650 nm": 63}, "permittivity_at_633_nm": {"ε1": -5.9, "ε2": 26}, "dip_in_reflectance": {"wavelength_nm": 630, "reflectance_percent": 62}, "interband_ε2": {"0.5 eV": 47, "0.75 eV": 35, "1 eV": 37, "1.25 eV": 40, "1.5 eV": 30, "2 eV": 26, "3 eV": 12, "5 eV": 4.7}, "plasmonic_quality_−ε1/ε2_at_633_nm": 0.23, "colour_CIELAB": {"L*": 85, "a*": -5, "b*": 3, "C*": 6}, "sunlight_absorbed_by_an_opaque_piece_percent": 31, "daylight_through_a_10_nm_film_percent": 15, "width_of_hyperbolic_range_eV": 0.0, "absorption_of_a_small_sphere_in_water_um2_per_um3": {"400 to 700 nm": 14, "700 to 1350 nm": 3.8}, "mean_interband_ε2_from_800_to_2500_nm": 36}, "structure": {"cell": {"a": 3.903, "c": 19.496}, "sites": [["Mg", "1a", 0, 0, 0], ["Pt", "1c", 0.5, 0.5, 0], ["Pt", "2e", 0, 0.5, 0.5], ["Pt", "2h", 0.5, 0.5, 0.2009], ["Pt", "2h", 0.5, 0.5, 0.4004], ["Pt", "4i", 0, 0.5, 0.1018], ["Pt", "4i", 0, 0.5, 0.3007], ["Zn", "2g", 0, 0, 0.2019], ["Zn", "2g", 0, 0, 0.4004]], "relaxed_in": "r²SCAN", "starting_structure": "a calculated one from the Alexandria database"}, "ground_state": {"method": "r²SCAN", "program": "dft", "energy_above_hull_meV_per_atom": 0, "magnetic_order": "none"}, "notes_on_the_results": {"notes": ["The free electrons' plasma energy is 5.85 eV (6.0 across c and 5.4 along c). The mean ε₁ first rises through zero at 5.22 eV, but with an ε₂ of 4.9 that is too damped to count as a plasmon. With such a loss a zero counts only if its width is under a fifth of its energy, and this one's width is 1.55 eV. The mean ε has no plasmon up to 24 eV.", "Up to 8 eV, the mean ε₂ of the transitions between bands has a local peak of 6.1 at 5.6 eV. It is already over 1 at 0.3 eV, the lowest energy that is looked at, so no onset is given.", "Between 0.5 and 5 eV, a small sphere of it in water absorbs with its most prominent peak at 4.76 eV, where its cross-section for each volume is 97 μm² per μm³ and ε is −2.4 + 4.9i. The sphere's plasmon needs ε₁ near −3.5 and a small ε₂.", "From 5.42 eV to 5.49 eV, ε₁ is negative for one polarisation and positive for another. But to count as hyperbolic it has to be larger in size than ε₂ in both, and no such range is 0.05 eV wide. Within that stretch it comes nearest at 5.45 eV, where ε is −0.14 + 6.2i across c and 0.15 + 6.1i along c."]}, "run_times": {"this_property": ["r²SCAN single point with independent-particle optics (20 atoms, 256 k-points, 128-point k-mesh for the optics, 335 bands, k·p interpolation between the k-points): 7.5 min on 4 vCPUs (Intel Xeon)."]}}